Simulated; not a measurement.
{"formula": "Cu9O2(PO4)4(OH)2", "space_group": "P-1", "property": "surface energy and band edges", "of": {"face": "(0 1 -1)", "termination": "O, with Cu at 0.35 Å beneath it as cut"}, "method": {"name": "r²SCAN on a slab, with HSE06 for the band edges that are marked so", "program": "dft", "known_error": "Magnets with a gap are untested, and on ten faces of other crystals ionisation energies were on average 0.8 eV too low in r²SCAN and 0.4 eV off in HSE06, and up to 1.7 and 1.1 too low."}, "notes": ["The slab was started in the crystal's magnetic order, and no other was tried at the face.", "The band edges are the crystal's own, and leave out the face's states in the gap.", "The moments are sizes, for each element's outermost atoms, however deep those lie. Each is within a sphere whose radius is about 0.4 of its atom's shortest bond, so a change in that bond at the face changes the value by that alone.", "The cut isn't flat, but goes round some atoms.", "The cut breaks 11.3 Cu–O (1.98 to 2.36 Å) bonds per nm², besides 3.8 H···O (1.68 Å) hydrogen bonds, for the two new faces together.", "The slab's atoms weren't shaken in DFT, so any distortion that orders the orbitals at the face may have been missed. In our tests with a U on six faces whose ions have a choice of orbitals, shaking lowered two surface energies, by 12 and 23%.", "The slab is bare and stoichiometric. A learned potential (PET-OMat) chose its cut and starting positions, from which r²SCAN relaxed it, with its middle held. A reconstruction may have been missed.", "The remaining notes are on the crystal's structure and ground state.", "r²SCAN can choose the wrong magnetic order, or give one to a crystal that really has none."], "caution": "The crystal's structure or ground state is in some doubt; see the notes after the results.", "structure": {"cell": {"a": 5.91, "b": 8.181, "c": 8.83, "alpha": 113.6, "beta": 102.41, "gamma": 94.3}, "sites": [["Cu", "1a", 0, 0, 0], ["Cu", "2i", 0.0296, 0.3234, 0.3584], ["Cu", "2i", 0.1784, 0.3962, 0.0526], ["Cu", "2i", 0.3184, 0.2175, 0.6795], ["Cu", "2i", 0.4352, 0.1804, 0.2895], ["H", "2i", 0.1304, 0.0432, 0.3777], ["P", "2i", 0.1995, 0.7532, 0.4067], ["P", "2i", 0.3373, 0.7276, 0.9693], ["O", "2i", 0.0081, 0.8267, 0.3155], ["O", "2i", 0.0819, 0.5981, 0.437], ["O", "2i", 0.1527, 0.5672, 0.9456], ["O", "2i", 0.1648, 0.2422, 0.1665], ["O", "2i", 0.2221, 0.1687, 0.4335], ["O", "2i", 0.2733, 0.9089, 0.0763], ["O", "2i", 0.3314, 0.9059, 0.584], ["O", "2i", 0.3327, 0.7103, 0.7888], ["O", "2i", 0.3671, 0.6744, 0.296], ["O", "2i", 0.415, 0.284, 0.9364]], "relaxed_in": "r²SCAN", "starting_structure": "a measured one from the Crystallography Open Database", "slab": {"atoms": 140, "thickness_A": 28.3, "surface_cell": {"a": 5.91, "b": 9.33, "gamma": 105.6}}}, "values": {"surface_energy_J_per_m2": 0.63, "ionisation_energy_eV": 6.44, "electron_affinity_eV": 5.27, "ionisation_energy_hse06_eV": 7.53, "electron_affinity_hse06_eV": 3.88, "gap_at_face_eV": 0.41, "filled_surface_states_above_valence_top_eV": 0.1, "empty_surface_states_below_conduction_bottom_eV": 0.65, "tensile_surface_stress_averaged_over_directions_N_per_m": 1.1, "outer_atoms_move_out_from_slab_middle_A": {"O": -0.08}, "moment_within_spheres_of_topmost_atoms_μB": {"Cu": 0.58}, "their_moment_within_spheres_in_the_crystal_μB": {"Cu": 0.68}}, "ground_state": {"method": "r²SCAN", "program": "dft", "energy_above_hull_meV_per_atom": 0, "magnetic_order": "antiferromagnetic"}, "notes_on_the_results": {"notes": ["The remaining notes are on the crystal's structure and ground state.", "Without a U, the gap in r²SCAN of a compound with moments on an open d shell can be several times too narrow."]}, "run_times": {"this_property": ["The learned potential PET-OMat, first guess at the structure, which DFT may not use (70 atoms): 18 s on 4 vCPUs (AMD EPYC).", "The learned potential PET-OMat, screening and relaxations of candidate slabs, 5 runs: from 12 s (at most 96 atoms) to 14 min (at most 200 atoms, 5 faces) on 16 vCPUs, summing to 26 min.", "r²SCAN relaxation in a fixed cell, 6 runs (spin-polarised, cell with vacuum): from 71 s (70 atoms, 6 k-points, 7 steps) to 9.5 min (210 atoms, 8 k-points, 7 steps) on 16 vCPUs (AMD EPYC), summing to 23 min.", "r²SCAN single point, 12 runs (spin-polarised): from 33 s (70 atoms, 6 k-points, cell with vacuum) to 6.5 min (140 atoms, 20 k-points, cell with vacuum) on 16 vCPUs, summing to 33 min.", "r²SCAN single point with band energies, 4 runs (spin-polarised): from 28 s (70 atoms, 16 k-points, bands at 1 k-point) to 13 min (210 atoms, 10 k-points, bands at 22 k-points, cell with vacuum) on 16 vCPUs (AMD EPYC), summing to 34 min.", "HSE06 single point with band energies (70 atoms, 6 k-points, bands at 6 k-points, spin-polarised): 2.5 min on 32 vCPUs (AMD EPYC).", "HSE06 single point, 3 runs (spin-polarised, cell with vacuum): from 6.6 min (70 atoms, 6 k-points) to 12 min (140 atoms, 3 k-points) on 16 vCPUs (AMD EPYC), summing to 28 min.", "Together these used 40 vCPU-hours.", "These runs were for 3 cuts of its faces together."]}}